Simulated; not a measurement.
{"formula": "AgNb(AsO4)2", "space_group": "P-3m1", "property": "orbital make-up of the electronic states", "method": {"name": "r²SCAN, with Löwdin's projections of the states", "program": "our DFT code", "known_error": "In our tests on 61 crystals, our DFT code and VASP agreed within 0.05 eV on a centre and 1 point on a share nine times in ten, but another choice of orbitals often changes a share by 10 to 60% of itself, and typically moves a centre by 0.1 eV, or by 0.3 for an early metal's d and 0.7 for a metal's p."}, "notes": ["Our DFT code projects the states on free atoms' orbitals, made orthogonal by Löwdin's method, and our own script averages over energy, so counts and shares are approximate.", "A shell's centre is the mean energy of the middle 80% of its filled states, over all its element's atoms, and its marks are the means around their 10% and 90% points. Its count includes its share of the bonds, so a formally empty shell has one too.", "What a shell has below the lowest energy that is counted, as in the 2s bands of N, O and F, is left out, so its count can be short.", "Energies are from the valence-band top, and states are counted down to −12 eV, or −17 for As 4s. A shell may have gaps between its marks, so its centre is a mean and needn't be a level. Weight in a distant band can pull a mark far out, and the centre too.", "The shares of the highest filled and the lowest empty state are means over any states that are degenerate with them. Those within 0.3 eV can differ, since a flatter band nearby can outweigh that state.", "The rest of the states lies in shells that aren't named, such as most elements' outer s, or in no orbital, as between the atoms. Most metals' empty p shells aren't projected on, so their neighbours' counts and shares take in part of that weight.", "The remaining notes are on the crystal's structure and ground state.", "r²SCAN puts Cu's and Ag's filled d levels too high, so such a compound's gap is typically 0.8 to 1.5 eV too narrow, and can close."], "values": {"filled_shells": {"Ag 4d": {"electrons_per_atom": 10.0, "centre_eV": -0.73, "lower_mark_eV": -2.2, "upper_mark_eV": -0.1}, "Nb 4d": {"electrons_per_atom": 2.5, "centre_eV": -4.86, "lower_mark_eV": -8.4, "upper_mark_eV": -2.5}, "As 4s": {"electrons_per_atom": 0.5, "centre_eV": -9.06, "lower_mark_eV": -9.7, "upper_mark_eV": -5.6}, "As 4p": {"electrons_per_atom": 1.2, "centre_eV": -5.1, "lower_mark_eV": -7.1, "upper_mark_eV": -1.8}, "O 2p": {"electrons_per_atom": 4.9, "centre_eV": -2.89, "lower_mark_eV": -6.6, "upper_mark_eV": -0.5}}, "shares_within_0.3_eV_of_the_valence_band_top_percent": {"O 2p": 49, "Ag 4d": 48, "As 4p": 1, "Nb 4d": 1, "the rest": 1}, "shares_within_0.3_eV_of_the_conduction_band_bottom_percent": {"Nb 4d": 66, "O 2p": 16, "As 4p": 6, "As 4s": 2, "Ag 4d": 1, "the rest": 8}, "shares_of_the_highest_filled_state_percent": {"O 2p": 71, "Ag 4d": 27, "As 4p": 1, "the rest": 1}, "shares_of_the_lowest_empty_state_percent": {"Nb 4d": 65, "O 2p": 16, "As 4p": 8, "As 4s": 3, "the rest": 8}}, "structure": {"cell": {"a": 5.413, "c": 6.581}, "sites": [["Ag", "1a", 0, 0, 0], ["Nb", "1b", 0, 0, 0.5], ["As", "2d", "1/3", "2/3", 0.2162], ["O", "2d", "1/3", "2/3", 0.9692], ["O", "6i", 0.1675, 0.8325, 0.3223]], "relaxed_in": "r²SCAN", "starting_structure": "a calculated one from the Alexandria database"}, "ground_state": {"method": "r²SCAN", "program": "our DFT code", "energy_above_hull_meV_per_atom": 74, "magnetic_order": "none"}, "run_times": {"this_property": ["Our DFT code, r²SCAN single point with density of states (12 atoms, 144 k-points, 1,296-point k-mesh for the density of states): 12 s on 16 vCPUs (AMD EPYC)."]}}